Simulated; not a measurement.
{"formula": "YAl7N8", "space_group": "Cm", "property": "surface energy and band edges", "of": {"face": "(0 2 1)", "terminations": ["Al4N3, with N at 0.19 Å beneath it as cut", "YAl3N4, with N at 0.76 Å beneath it as cut"]}, "method": {"name": "r²SCAN on a slab, with HSE06 for the band edges that are marked so", "program": "dft", "known_error": "In our tests on ten faces, ionisation energies were on average 0.4 eV off in HSE06 and 0.8 in r²SCAN, and up to 1.1 and 1.7 too low (MgO), and seven faces' affinities 0.3 and 0.4 eV off on average, and up to 0.9 and 1.2; the surface energy is untested."}, "notes": ["The band edges are the crystal's own, and leave out the face's states in the gap, which either side may hold.", "The cut breaks 10.7 Al–N (1.87 to 1.97 Å) and 1.5 Y–N (2.13 Å) bonds per nm², for the two new faces together.", "The slab's two sides differ, so its energy and stress are their means, and any pair of numbers is in the order of the terminations.", "The slab is bare and stoichiometric. A learned potential (PET-OMat) chose its cut and starting positions, from which r²SCAN relaxed it, with its middle held. A reconstruction may have been missed.", "The remaining notes are on the crystal's structure and ground state.", "The gap in r²SCAN is typically 20 to 30% too narrow, by our tests."], "structure": {"cell": {"a": 10.182, "b": 6.377, "c": 7.505, "beta": 132.21}, "sites": [["Y", "2a", 0, 0, 0], ["Al", "2a", 0.0957, 0, 0.6747], ["Al", "2a", 0.5066, 0, 0.017], ["Al", "2a", 0.5782, 0, 0.6701], ["Al", "4b", 0.2526, 0.2555, 0.5069], ["Al", "4b", 0.3453, 0.2474, 0.1841], ["N", "2a", 0.219, 0, 0.0078], ["N", "2a", 0.285, 0, 0.6752], ["N", "2a", 0.7011, 0, 0.0124], ["N", "2a", 0.7467, 0, 0.6391], ["N", "4b", 0.0348, 0.2706, 0.1953], ["N", "4b", 0.4445, 0.2547, 0.5126]], "relaxed_in": "r²SCAN", "starting_structure": "an ordered model of a disordered alloy, made by putting other elements into a structure from the Materials Project or the Crystallography Open Database and relaxing it with the learned potential PET-OMat", "slab": {"atoms": 96, "thickness_A": 16.6, "surface_cell": {"a": 6.41, "b": 10.18, "gamma": 90.4}}}, "values": {"mean_surface_energy_J_per_m2": 1.73, "ionisation_energy_eV": [5.87, 4.28], "electron_affinity_eV": [2.09, 0.49], "ionisation_energy_hse06_eV": [6.43, 4.77], "electron_affinity_hse06_eV": [1.9, 0.24], "filled_surface_states_above_valence_top_eV": 0.72, "empty_surface_states_below_conduction_bottom_eV": 1.13, "mean_tensile_surface_stress_averaged_over_directions_N_per_m": -0.3, "outer_atoms_move_out_from_slab_middle_A": [{"N": {"least": -0.28, "greatest": 0.01}, "Al": -0.39}, {"Al": {"least": -0.47, "greatest": -0.18}, "Y": 0.43, "N": {"least": -0.31, "greatest": -0.1}}]}, "ground_state": {"method": "r²SCAN", "program": "dft", "energy_above_hull_meV_per_atom": 152, "magnetic_order": "none"}, "run_times": {"this_property": ["The learned potential PET-OMat, first guess at the structure, which DFT may not use (16 atoms): 7 s on 4 vCPUs (Intel Xeon).", "The learned potential PET-OMat, screening and relaxations of candidate slabs, 4 runs (at most 128 atoms): from 65 s (1 face) to 8.8 min (14 faces) on 16 vCPUs, summing to 16 min.", "r²SCAN single point, 15 runs: from 11 s (64 atoms, 4 k-points, cell with vacuum) to 3.1 min (80 atoms, 81 k-points, cell with vacuum) on 16 vCPUs (AMD EPYC), summing to 13 min.", "r²SCAN single point, 6 runs: from 9 s (16 atoms, 80 k-points) to 28 s (32 atoms, 16 k-points, cell with vacuum) on 4 vCPUs (AMD EPYC), summing to 93 s.", "r²SCAN relaxation in a fixed cell, 7 runs (cell with vacuum): from 11 s (32 atoms, 9 k-points, 6 steps) to 2.1 min (80 atoms, 36 k-points, 6 steps) on 16 vCPUs (AMD EPYC), summing to 4.9 min.", "r²SCAN single point with band energies, 2 runs (cell with vacuum): 22 s (48 atoms, 16 k-points, bands at 13 k-points) and 61 s (96 atoms, 8 k-points, bands at 17 k-points) on 16 vCPUs (AMD EPYC).", "r²SCAN single point with band energies, 2 runs (16 atoms, bands at 1 k-point): 6 s (3×3×3 k-mesh) and 7 s (45 k-points) on 4 vCPUs (AMD EPYC).", "HSE06 single point with band energies (16 atoms, 3×3×3 k-mesh, bands at 1 k-point): 13 s on 16 vCPUs (AMD EPYC).", "HSE06 single point, 3 runs (cell with vacuum): from 58 s (32 atoms, 4 k-points) to 25 min (48 atoms, 16 k-points) on 16 vCPUs (AMD EPYC), summing to 32 min.", "Together these used 18 vCPU-hours.", "These runs were for 4 cuts of its faces together."]}}